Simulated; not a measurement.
{"formula": "Y6Ir2Ga", "space_group": "Immm", "property": "optical response and colour of a metal", "method": {"name": "r²SCAN", "program": "dft", "known_error": "In our tests on 21 metals, its reflectance near 633 nm missed the measured one by 4 percentage points in the median, but by 19 to 28 in copper, TiN and AuAl₂, and in an earlier test by 38 in VN."}, "notes": ["The spectrum is that of independent particles, without local fields or spin–orbit coupling. The free electrons' damping isn't calculated, but taken as 0.1 eV. The transitions between bands are smeared by 0.1 eV, and their lifetimes, which would smooth peaks and dips, are left out.", "A reflectance is a flat surface's at normal incidence, and the colour is that of its mirror reflection in daylight. They and ε are means over polarisations. The film is free-standing and has that mean ε, and the sunlight is AM1.5G. The sphere is far smaller than the wavelength, and a value for a range is a mean over photon energy.", "The lowest plasmon is taken as the first energy at which ε₁ rises through zero with an ε₂ under 2, or under 5 if that zero is sharp. The strongest peak of energy loss can lie far higher. Over 8 eV ε₁ often grazes zero, so the plasmon can be many eV wide, and another zero could have counted. Its energy hasn't been tested against measurement."], "structure": {"cell": {"a": 9.381, "b": 9.599, "c": 10.219}, "sites": [["Y", "8l", 0, 0.303, 0.2401], ["Y", "8m", 0.1903, 0, 0.1686], ["Y", "8n", 0.2794, 0.3218, 0], ["Ir", "4g", 0, 0.1697, 0], ["Ir", "4i", 0, 0, 0.3719], ["Ga", "2b", 0, 0.5, 0.5], ["Ga", "2d", 0.5, 0, 0.5]], "relaxed_in": "r²SCAN", "starting_structure": "a guess, made by putting other elements into another crystal's structure, and relaxing or resizing it with learned potentials"}, "values": {"unscreened_plasma_energy_of_free_electrons_eV": 1.65, "least_unscreened_plasma_energy_over_polarisations_eV": 1.57, "polarisation_of_plasmon_and_onset": "along a", "lowest_plasmon_eV": 13.07, "interband_onset_eV": null, "reflectance_percent": {"450 nm": 49, "550 nm": 54, "633 nm": 53, "650 nm": 54}, "permittivity_at_633_nm": {"ε1": -0.94, "ε2": 20}, "interband_ε2": {"0.5 eV": 56, "0.75 eV": 41, "1 eV": 35, "1.25 eV": 31, "1.5 eV": 25, "2 eV": 19, "3 eV": 11, "5 eV": 7.0}, "plasmonic_quality_−ε1/ε2_at_633_nm": 0.05, "colour_CIELAB": {"L*": 78, "a*": -3, "b*": 4, "C*": 5}, "sunlight_absorbed_by_an_opaque_piece_percent": 44, "daylight_through_a_10_nm_film_percent": 24, "width_of_hyperbolic_range_eV": 0.0, "absorption_of_a_small_sphere_in_water_um2_per_um3": {"400 to 700 nm": 17, "700 to 1350 nm": 5.1}, "mean_interband_ε2_from_800_to_2500_nm": 36}, "ground_state": {"method": "r²SCAN", "program": "dft", "energy_above_hull_meV_per_atom": 42, "magnetic_order": "none"}, "notes_on_the_results": {"notes": ["The free electrons' plasma energy is 1.65 eV (1.8 along a, 1.6 along b and 1.6 along c). The plasmon is given for light polarised along a, where the crystal conducts best. That polarisation's ε₁ first rises through zero at 1.09 eV, but with an ε₂ of 24 that is too damped to count as a plasmon. The lowest zero that is sharp, or has little loss, is the plasmon at 13.07 eV.", "For light polarised along a, the ε₂ of the transitions between bands is already over 1 at 0.3 eV, the lowest energy that is looked at, so no onset is given. A clear window, in which it stays under 1 just above the plasmon, is looked for only where the plasmon lies under 5 eV.", "At 633 nm, by axis, ε is −0.44 + 18i along a, 1.1 + 15i along b and −3.5 + 26i along c. Depending on the polarisation, it reflects 52% along a, 48% along b and 60% along c, a contrast of 13 points by the unrounded values.", "The absorption of a small sphere of it in water has no strong, clear peak between 0.5 and 5 eV, but rises to 74 μm² per μm³ by 5 eV. The sphere's plasmon needs ε₁ near −3.5 and a small ε₂.", "From 0.3 eV, the lowest energy that is looked at, to 1.08 eV, ε₁ is negative for one polarisation and positive for another, and that is the widest of several such stretches. But to count as hyperbolic it has to be larger in size than ε₂ in both, and no such range is 0.05 eV wide. Within that stretch it comes nearest at 0.35 eV, where ε is −33 + 114i along a, 11 + 82i along b and 26 + 88i along c."]}, "run_times": {"this_property": ["r²SCAN single point with independent-particle optics (18 atoms, 5×5×5 k-mesh, 321 bands, k·p interpolation between the k-points): 2.5 min on 16 vCPUs (Intel Xeon)."]}}